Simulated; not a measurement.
{"formula": "Rb3ZnCl5", "space_group": "I4/mcm", "property": "effective masses", "method": {"name": "r²SCAN+rVV10 without spin–orbit coupling or phonons, as the bare bands' conductivity masses, averaged over each edge's carriers at 300 K", "program": "The DFT code and BoltzTraP2 26.3.1", "known_error": "We have no test on bands as narrow as its holes', whose masses depend strongly on the functional, and whose real carriers often hop as small polarons, while in our tests the electrons' masses of 12 semiconductors were 8% off HSE06's."}, "notes": ["A carrier's mass is the harmonic mean over directions.", "The distance to the next band is the least at one k-point, among the states within 0.1 eV of the edge.", "Coordinates of k are in the reciprocal axes of the conventional cell.", "The remaining notes are on the crystal's structure and ground state.", "The gap of a halide in r²SCAN+rVV10 is typically 25 to 35% too narrow, by our tests."], "values": {"electron_mass_mₑ": 0.46, "electron_masses_by_direction_mₑ": {"in the ab plane": 0.47, "along c": 0.43}, "electron_density_of_states_mass_mₑ": 0.45, "effective_density_of_conduction_states_at_300_K_per_cm3": 7.6e+18, "conduction_bottom_at": "Γ", "distance_to_the_next_conduction_band_eV": 1.34, "hole_mass_mₑ": 7.0, "hole_masses_by_direction_mₑ": {"in the ab plane": 6.0, "along c": 10}, "hole_density_of_states_mass_mₑ": 9.5, "effective_density_of_valence_states_at_300_K_per_cm3": 7.3e+20, "valence_top_at": "zone-boundary point k = (0, 0, 1)", "distance_to_the_next_valence_band_eV": 0.0}, "structure": {"cell": {"a": 8.656, "c": 14.056}, "sites": [["Rb", "4a", 0, 0, 0.25], ["Rb", "8h", 0.159, 0.659, 0], ["Zn", "4b", 0, 0.5, 0.25], ["Cl", "4c", 0, 0, 0], ["Cl", "16l", 0.1469, 0.6469, 0.3467]], "relaxed_in": "r²SCAN+rVV10", "starting_structure": "a calculated one from the Alexandria database"}, "ground_state": {"method": "r²SCAN+rVV10", "program": "dft", "energy_above_hull_meV_per_atom": 0, "magnetic_order": "none"}, "run_times": {"this_property": ["r²SCAN+rVV10 single point with band energies, 5 runs (18 atoms, 16 k-points): from 9 s (bands at 18 k-points) to 87 s (bands at 320 k-points) on 16 vCPUs (Intel Xeon), summing to 3.5 min.", "BoltzTraP2, band interpolation and Boltzmann transport (18 atoms, 7 bands, 188 irreducible k-points): 6 s on 4 vCPUs (Intel Xeon).", "Together these used 56 vCPU-minutes."]}}